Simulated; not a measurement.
{"formula": "Cs4PbCl6", "space_group": "R-3c", "property": "electronic permittivity and Born charges", "method": {"name": "HSE06 perturbation theory, with the ions held, on the structure from r²SCAN+rVV10", "program": "dft", "known_error": "In our tests of HSE06 on 19 crystals without moments, the electronic permittivity was typically 2% from the measured one, and at worst 35% too low."}, "notes": ["The indices and the reflectance, at normal incidence, hold well below the gap and above the vibrations, and the polarisability is by Clausius and Mossotti's relation. A single permittivity is a mean over directions, and the single index and the reflectance follow from the mean electronic permittivity. The principal indices are listed lowest first, and the birefringence is their spread.", "Tensors have x along a and y in the plane of a and b, and a Born tensor is that of the atom at its site's listed position, with a row for each direction of the field. An element's sites are numbered in the structure's order.", "The structure's stability wasn't tested in HSE06.", "The values leave out spin–orbit coupling.", "The remaining notes are on the crystal's structure and ground state.", "Without spin–orbit coupling, the gap in r²SCAN+rVV10 of a halide of Tl or Pb is typically about 10% too narrow.", "With spin–orbit coupling a gap in r²SCAN+rVV10 is usually too narrow, so it needn't be nearer the real one than the gap without."], "values": {"electronic_permittivity": 2.72, "refractive_index": 1.65, "principal_refractive_indices": [1.644, 1.644, 1.659], "birefringence": 0.016, "reflectance_below_the_gap": 0.06, "electronic_polarisability_Å3_per_formula_unit": 35.4, "electronic_permittivity_tensor": [[2.7, 0, 0], [0, 2.7, 0], [0, 0, 2.75]], "born_charges_e": [{"site": "Cs1", "mean": 1.26, "tensor": [[1.0, 0, 0], [0, 1.0, 0], [0, 0, 1.77]]}, {"site": "Cs2", "mean": 1.3, "tensor": [[1.25, 0, 0], [0, 1.44, 0.2], [0, 0.17, 1.22]]}, {"site": "Pb", "mean": 2.99, "tensor": [[2.95, 0.07, 0], [-0.07, 2.95, 0], [0, 0, 3.08]]}, {"site": "Cl", "mean": -1.36, "tensor": [[-1.11, 0.29, -0.22], [0.23, -1.55, 0.44], [-0.2, 0.44, -1.42]]}]}, "structure": {"cell": {"a": 13.037, "c": 16.576}, "sites": [["Cs", "6a", 0, 0, 0.25], ["Cs", "18e", 0.3738, 0, 0.25], ["Pb", "6b", 0, 0, 0], ["Cl", "36f", 0.0278, 0.1928, 0.3986]], "relaxed_in": "r²SCAN+rVV10", "starting_structure": "a calculated one from the Materials Project"}, "ground_state": {"method": "r²SCAN+rVV10", "program": "dft", "energy_above_hull_meV_per_atom": 0, "magnetic_order": "none"}, "run_times": {"this_property": ["HSE06 single point (22 atoms, 4 k-points): 15 s on 16 vCPUs (AMD EPYC).", "HSE06 DFPT permittivity and Born charges with their ground state (22 atoms, 4 k-points, further k-points of its own for the field's response): 67 s on 32 vCPUs (AMD EPYC).", "Together these used 40 vCPU-minutes."]}}